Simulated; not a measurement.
{"formula": "Ba2RhIr3Sb4", "space_group": "P-4m2", "property": "magnetic ground state among collinear orders", "method": {"name": "r²SCAN", "program": "dft", "known_error": "On metals with no moment on V to Ni or in an f shell in our tests, it told rightly whether a magnet has a net moment or is an antiferromagnet in 4 of 7, gave moments to 7 of 18 that have no magnetic order, and made weak magnets' moments several times too large. Its competing phases and elements may have used any of our builds. Put on one zero, their energies agreed within 0.13 meV per atom in nine of ten, but about one magnetic run in fifty ended in another state."}, "notes": ["The moments are spins alone, and a site's is that within a sphere whose radius is about 0.4 of its atom's shortest bond.", "A label such as Ir1 counts that element's sites, in the structure's order.", "The values with spin–orbit coupling rest on a further run, with no atom moved and the spins started along c. All the others leave it out.", "The polarisation is averaged over about 0.1 eV.", "The magnetic orders were compared without spin–orbit coupling, which is strong on Rh, and can change which is lowest."], "caution": "Some of these results are doubtful; see the notes after them.", "values": {"magnetic_order": "ferromagnetic", "kind_of_order_is_decided_in_this_method": false, "net_moment_μB_per_formula_unit": 0.7, "magnetisation_T": 0.035, "site_moments_μB": {"Rh": 0.37, "Ir1": 0.31}, "spin_polarisation_at_fermi_level_percent": 5, "with_spin_orbit": {"sizes_of_spin_moments_μB": {"Rh": 0.32, "Ir": {"from": 0.01, "to": 0.24}}, "net_spin_moment_μB_per_formula_unit": 0.58}, "without_it_on_the_same_k_points": {"sizes_of_spin_moments_μB": {"Rh": 0.37, "Ir": {"from": 0.02, "to": 0.29}}, "net_spin_moment_μB_per_formula_unit": 0.64}, "list_of_orders": [{"order": "spins opposed in all of the Rh–Rh pairs at 10.58 Å", "energy_meV_per_magnetic_atom": -0.7}, {"order": "parallel spins", "energy_meV_per_magnetic_atom": 0}, {"order": "no moments", "energy_meV_per_magnetic_atom": 4.3}]}, "structure": {"cell": {"a": 4.679, "c": 10.577}, "sites": [["Ba", "2g", 0, 0.5, 0.2505], ["Rh", "1a", 0, 0, 0], ["Ir", "1b", 0.5, 0.5, 0], ["Ir", "2g", 0, 0.5, 0.6192], ["Sb", "1c", 0.5, 0.5, 0.5], ["Sb", "1d", 0, 0, 0.5], ["Sb", "2g", 0, 0.5, 0.8738]], "relaxed_in": "r²SCAN", "starting_structure": "a calculated one from the Alexandria database"}, "ground_state": {"method": "r²SCAN", "program": "dft", "energy_above_hull_meV_per_atom": 32}, "notes_on_the_results": {"notes": ["By their coarse meshes of k-points, the list's energies can be several meV off.", "The magnetic order is undecided, since the lowest states are too close to rank with confidence. One of them has opposed spins and no net moment, and the values are for another. DFT often gives a metal weak moments that the real one lacks, so this one's may not be real.", "This is the lowest state found from 11 collinear starts. The list's distances and energies, per magnetic atom, are from rougher runs with fewer k-points, on the structure relaxed from parallel spins. With the full k-points, and relaxed only where that promised a gain, the best other state lies 0.6 meV per magnetic atom higher. The atoms that count as magnetic here are all of the Rh and 1/3 of the Ir."]}}